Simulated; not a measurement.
{"material": "amorphous SiO₂/largely crystalline HfO₂ with an oxide layer of Ti, at 10.9×10¹⁴ cations/cm²", "family": "thinner and thicker dipole layers between amorphous silica and largely crystalline hafnia", "design": {"dopant": "Ti", "codopant": null, "share": 50, "cations": 12}, "added_cations_1e14_per_cm2": {"Ti": 10.88}, "method": "Learned potentials made this structure. NEP89 quenched the two films, and PET-MAD relaxed them, and then, with every mass set to 25 u, melted the middle of the stack at 5000 K, held it at 3200 K for 4.5 ps, cooled it to 1400 K in 9 ps and then to 100 K, and relaxed it. r²SCAN at 500 eV (PAW, Γ point, dipole correction) then relaxed it for up to 12 steps, towards 0.12 eV/Å. Atoms tagged 0 stayed where the potentials put them, and those tagged 2 moved as one body. The undoped stacks' and crystalline oxides' values were calculated beforehand in the DFT code, with the same PAW files. A threshold shift is the vacuum step of a blank, which is the same stack with a layer of HfO₂, less this stack's. The blank's layer has as many cations as this one. What HSE06 adds to the blank is taken from a blank with eight. No cell was tested for whether bonds still join the silica to the hafnia.", "check_against_measurements": "At this dose the method failed its check. With La, Al and Y, mean shifts from the blank were 0.37 V off, where predicting no shift gives 0.29, though the three came out in the measured order. From the stack with no layer, which wasn't the check's zero, they were 0.20 V off. The measured values were interpolated or scaled from other doses, and the other elements and quantities are unchecked at this one. Measured with Ti alone, in other stacks: about +0.25 V for 1 nm of its oxide (Maeng et al., Applied Physics Letters 96, 082905, 2010).", "limits": "There is no silicon channel, gate metal or fixed charge, and the layer was put at the interface by hand. The potentials have no explicit long-range electrostatics. PET-MAD's energies favour large dipoles more than r²SCAN's do, so it probably exaggerates differences between layers. The slab's free faces can set its gap. The melt's height is fixed by an assumed volume for each oxide, which the added thickness mostly repeats.", "note": "This is one small glass. Its step scatters from glass to glass by 0.6 to 1.2 V, depending on the layer, so only the mean of many is a prediction. A state's shares are as the DFT code divides it among the atoms, and another division would give other shares.", "zero_of_the_shifts": "The blank only adds HfO₂ to HfO₂, which should shift nothing, yet its vacuum step lies 0.41 ± 0.05 V from that of the stack with no layer, for an unknown cause. So the zero of these shifts is unsure by about that much, and those from the blank were mostly more negative than the measured ones. This layer's mean shift is negative from the blank and positive from the stack with no layer, so the calculation doesn't show which way it moves a threshold.", "threshold_shift_of_all_cells_V": {"mean": -0.198, "standard_error": 0.073, "cells": 126, "mean_from_the_stack_with_no_layer": 0.211}, "r2SCAN": {"vacuum_step_hafnia_less_silica_eV": -1.002, "slab_gap_eV": 2.791, "highest_filled_state_shares": {"O": 0.95, "Si": 0.0, "Hf": 0.05, "Ti": 0.0}, "lowest_empty_state_shares": {"O": 0.2, "Si": 0.01, "Hf": 0.0, "Ti": 0.79}, "threshold_shift_V": -0.141, "largest_force_left_eV_per_angstrom": 0.117, "dopants": {"Ti": {"effective_coordination_number": 4.24, "oxygen_bond_angstrom": 1.855, "share_of_its_oxygens_on_Si": 0.25, "share_of_its_oxygens_on_Hf": 0.44}}, "Si_O_Si_bridges": 43, "oxygens_on_one_Si": 10, "O_O_bonds": 0}, "structure_from_the_learned_potentials": {"cell_angstrom": [10.5, 10.5, 30.0], "elements": "O O O O O O Si O Si Si Si O O O O O Si Si Si O O O O O O Si Si Si O O O Si O O O O Si O O O O Si O O O O Si Si O O Si Si O O Si O O O O O Si Si Si Si O O O Si O O O Si O O Hf O O Hf O Hf O O O Hf O Hf O O O O Hf O Hf Hf Hf Hf O O O O O O Hf O O O Hf O Hf O O O O Hf O O Hf Hf O O O Hf O O Hf O Hf O O O Hf Hf O O O Hf Hf O O O O Hf O O O O Ti O Ti O Ti O O O O O Ti Ti Ti O O Ti O O O Ti O O Ti O O Ti O O Ti O O O O Ti", "tags": "101110011011010001010010011000100001011110010000100011110011111001010101211122122221221112212111211211222111121122221212211221122111221221112221111111111111111111111111111111111111", "positions_angstrom": [[8.001, 2.75, 9.608], [5.072, 6.774, 6.404], [5.474, 5.81, 9.948], [7.631, 4.642, 11.272], [4.16, 9.386, 12.225], [7.881, 7.636, 6.067], [1.552, 8.604, 6.409], [7.332, 1.247, 12.442], [3.862, 5.755, 9.778], [4.148, 9.952, 6.242], [8.252, 0.127, 11.713], [0.904, 6.738, 9.805], [2.979, 3.093, 6.311], [1.364, 3.462, 12.528], [3.766, 5.393, 8.134], [9.77, 1.144, 8.498], [4.413, 2.364, 6.543], [6.02, 1.936, 13.163], [8.202, 1.289, 8.902], [3.22, 4.616, 10.81], [1.189, 4.68, 7.893], [5.832, 3.13, 6.235], [4.612, 1.53, 12.42], [2.469, 7.542, 7.274], [9.342, 5.638, 5.346], [0.682, 7.137, 11.357], [3.69, 0.376, 11.765], [9.357, 4.074, 5.792], [6.7, 7.83, 8.258], [0.802, 9.751, 7.273], [9.636, 7.143, 11.735], [0.252, 5.694, 8.754], [4.373, 0.968, 5.694], [9.897, 6.681, 7.753], [2.63, 5.498, 5.811], [7.276, 7.485, 10.682], [3.447, 0.871, 8.696], [9.885, 0.274, 11.927], [0.708, 9.931, 9.886], [7.656, 5.482, 8.881], [7.532, 6.537, 13.13], [7.42, 2.819, 6.514], [1.883, 1.278, 8.512], [3.401, 7.202, 10.391], [0.444, 3.66, 5.704], [4.423, 2.023, 8.131], [1.805, 4.212, 6.436], [0.62, 0.262, 8.512], [5.843, 1.356, 14.652], [3.784, 10.035, 7.834], [9.432, 7.019, 6.213], [6.34, 7.835, 6.681], [4.937, 6.476, 12.421], [9.889, 4.676, 9.704], [6.747, 6.683, 9.408], [1.626, 6.135, 12.224], [8.34, 2.939, 5.106], [7.462, 1.465, 7.448], [1.26, 8.585, 11.892], [3.879, 0.533, 10.185], [2.376, 4.662, 12.237], [8.12, 7.598, 12.047], [3.587, 5.914, 14.755], [3.541, 6.37, 6.859], [8.438, 3.956, 7.19], [7.889, 0.2, 10.085], [2.795, 9.296, 5.536], [8.31, 4.323, 9.819], [5.598, 9.187, 6.116], [7.979, 9.174, 12.418], [0.24, 7.899, 5.67], [0.824, 10.141, 11.487], [7.928, 3.087, 22.875], [8.983, 3.283, 19.34], [10.292, 4.804, 19.641], [9.113, 6.493, 19.378], [7.927, 10.088, 22.876], [4.089, 1.333, 23.373], [9.479, 2.27, 17.087], [1.424, 6.582, 24.468], [7.971, 1.335, 24.833], [10.456, 6.584, 23.074], [10.455, 3.084, 23.076], [5.214, 4.974, 19.664], [2.718, 4.833, 24.844], [1.424, 3.082, 24.468], [1.278, 6.149, 19.011], [1.406, 8.341, 20.416], [8.17, 0.87, 18.813], [7.971, 4.834, 24.831], [6.678, 3.081, 24.462], [6.717, 1.265, 21.155], [9.341, 4.833, 23.36], [10.232, 1.473, 19.091], [2.023, 4.456, 17.466], [8.169, 10.19, 20.695], [0.278, 1.332, 24.889], [9.242, 1.411, 21.198], [8.73, 8.248, 21.252], [5.532, 1.332, 24.894], [3.822, 10.075, 19.253], [5.92, 1.03, 17.612], [1.424, 10.081, 24.469], [0.277, 4.834, 24.89], [2.678, 6.586, 22.887], [3.863, 4.83, 21.255], [7.636, 3.053, 20.805], [3.454, 1.038, 16.393], [5.391, 1.036, 19.683], [10.454, 10.082, 23.077], [2.01, 9.683, 15.344], [3.839, 8.32, 21.248], [5.202, 10.082, 23.081], [6.678, 6.581, 24.462], [2.719, 1.336, 24.845], [5.531, 8.331, 24.893], [2.478, 6.524, 20.715], [9.341, 1.333, 23.361], [1.397, 1.239, 20.491], [2.676, 3.087, 22.885], [7.929, 6.586, 22.875], [10.459, 8.029, 18.889], [5.938, 3.03, 19.51], [2.719, 8.335, 24.842], [4.09, 8.332, 23.371], [3.87, 6.583, 19.265], [4.972, 8.32, 19.349], [5.531, 4.832, 24.893], [7.97, 8.334, 24.83], [7.389, 7.96, 15.411], [2.496, 10.067, 20.765], [2.455, 3.115, 20.638], [0.277, 8.331, 24.89], [5.202, 3.082, 23.081], [6.383, 6.986, 20.026], [6.678, 10.081, 24.463], [9.342, 8.332, 23.36], [9.104, 4.896, 21.313], [3.88, 1.432, 21.108], [4.553, 3.551, 16.436], [5.203, 6.581, 23.079], [4.089, 4.832, 23.372], [2.676, 10.088, 22.886], [1.301, 4.753, 21.085], [10.354, 8.095, 14.817], [6.019, 5.505, 17.811], [7.908, 6.496, 20.903], [6.129, 3.583, 13.226], [3.624, 7.653, 12.217], [6.697, 4.857, 21.054], [8.898, 8.836, 15.706], [2.071, 0.524, 12.014], [3.071, 7.365, 14.145], [6.355, 9.688, 19.912], [0.641, 1.332, 14.524], [9.93, 9.868, 19.541], [7.869, 1.334, 17.069], [6.425, 5.257, 12.47], [0.856, 3.033, 14.317], [7.205, 3.032, 16.341], [1.744, 3.095, 15.996], [6.074, 4.604, 16.259], [9.802, 3.887, 14.702], [1.035, 8.134, 17.255], [7.867, 5.468, 16.19], [1.534, 8.02, 15.53], [2.585, 5.891, 16.072], [5.752, 8.136, 17.523], [9.09, 4.015, 16.354], [5.169, 5.778, 15.093], [3.403, 3.89, 18.935], [1.672, 0.864, 16.098], [8.764, 8.161, 17.45], [0.918, 0.615, 17.657], [7.168, 7.175, 17.046], [1.05, 3.212, 19.011], [3.209, 4.737, 13.657], [10.427, 4.809, 17.35], [8.426, 0.071, 15.892], [5.009, 1.795, 16.222]]}, "structure_after_r2SCAN": {"cell_angstrom": [10.5, 10.5, 30.0], "elements": "O O O O O O Si O Si Si Si O O O O O Si Si Si O O O O O O Si Si Si O O O Si O O O O Si O O O O Si O O O O Si Si O O Si Si O O Si O O O O O Si Si Si Si O O O Si O O O Si O O Hf O O Hf O Hf O O O Hf O Hf O O O O Hf O Hf Hf Hf Hf O O O O O O Hf O O O Hf O Hf O O O O Hf O O Hf Hf O O O Hf O O Hf O Hf O O O Hf Hf O O O Hf Hf O O O O Hf O O O O Ti O Ti O Ti O O O O O Ti Ti Ti O O Ti O O O Ti O O Ti O O Ti O O Ti O O O O Ti", "tags": "101110011011010001010010011000100001011110010000100011110011111001010101211122122221221112212111211211222111121122221212211221122111221221112221111111111111111111111111111111111111", "positions_angstrom": [[8.019, 2.75, 9.619], [5.072, 6.774, 6.404], [5.493, 5.864, 9.826], [7.556, 4.636, 11.31], [4.324, 9.368, 12.174], [7.881, 7.636, 6.067], [1.552, 8.604, 6.409], [7.496, 1.239, 12.374], [3.907, 5.754, 9.746], [4.148, 9.952, 6.242], [8.37, 0.08, 11.671], [0.98, 6.715, 9.77], [2.979, 3.093, 6.311], [1.521, 3.328, 12.411], [3.766, 5.393, 8.134], [9.77, 1.144, 8.498], [4.413, 2.364, 6.543], [6.195, 1.838, 13.161], [8.202, 1.289, 8.902], [3.283, 4.583, 10.718], [1.189, 4.68, 7.893], [5.832, 3.13, 6.235], [4.754, 1.502, 12.416], [2.469, 7.542, 7.274], [9.342, 5.638, 5.346], [0.785, 7.09, 11.335], [3.817, 0.362, 11.746], [9.357, 4.074, 5.792], [6.7, 7.83, 8.258], [0.802, 9.751, 7.273], [9.733, 7.158, 11.676], [0.252, 5.694, 8.754], [4.373, 0.968, 5.694], [9.897, 6.681, 7.753], [2.63, 5.498, 5.811], [7.363, 7.48, 10.657], [3.447, 0.871, 8.696], [9.999, 0.206, 11.896], [0.79, 9.903, 9.866], [7.699, 5.468, 8.899], [7.697, 6.54, 13.136], [7.42, 2.819, 6.514], [1.883, 1.278, 8.512], [3.433, 7.184, 10.404], [0.444, 3.66, 5.704], [4.423, 2.023, 8.131], [1.805, 4.212, 6.436], [0.62, 0.262, 8.512], [6.082, 1.069, 14.574], [3.784, 10.035, 7.834], [9.432, 7.019, 6.213], [6.34, 7.835, 6.681], [5.132, 6.441, 12.305], [9.896, 4.693, 9.745], [6.796, 6.684, 9.399], [1.649, 6.02, 12.197], [8.34, 2.939, 5.106], [7.462, 1.465, 7.448], [1.399, 8.527, 11.865], [3.949, 0.55, 10.166], [2.457, 4.586, 12.137], [8.218, 7.582, 12.009], [3.865, 5.755, 14.603], [3.541, 6.37, 6.859], [8.438, 3.956, 7.19], [7.947, 0.16, 10.057], [2.795, 9.296, 5.536], [8.309, 4.325, 9.885], [5.598, 9.187, 6.116], [8.057, 9.15, 12.385], [0.24, 7.899, 5.67], [0.944, 10.083, 11.469], [8.338, 2.903, 22.729], [9.36, 3.105, 19.209], [10.696, 4.602, 19.516], [9.553, 6.286, 19.276], [8.338, 9.904, 22.729], [4.5, 1.149, 23.226], [9.82, 2.11, 16.962], [1.834, 6.398, 24.321], [8.382, 1.151, 24.686], [10.866, 6.4, 22.927], [10.865, 2.9, 22.929], [5.607, 4.782, 19.485], [3.129, 4.649, 24.697], [1.835, 2.898, 24.322], [1.702, 5.932, 18.85], [1.802, 8.144, 20.269], [8.536, 0.689, 18.688], [8.382, 4.65, 24.684], [7.089, 2.897, 24.316], [7.117, 1.078, 21.025], [9.752, 4.649, 23.213], [10.602, 1.295, 18.98], [2.392, 4.272, 17.354], [8.551, 10.0, 20.565], [0.688, 1.148, 24.742], [9.636, 1.235, 21.049], [9.12, 8.057, 21.091], [5.942, 1.148, 24.747], [4.215, 9.896, 19.124], [6.274, 0.846, 17.505], [1.835, 9.897, 24.322], [0.688, 4.65, 24.743], [3.088, 6.402, 22.74], [4.274, 4.633, 21.097], [8.017, 2.876, 20.676], [3.718, 0.801, 16.344], [5.785, 0.849, 19.565], [10.864, 9.898, 22.93], [2.226, 9.569, 15.134], [4.243, 8.134, 21.102], [5.613, 9.898, 22.934], [7.088, 6.397, 24.315], [3.129, 1.152, 24.698], [5.941, 8.147, 24.747], [2.883, 6.324, 20.577], [9.752, 1.149, 23.214], [1.794, 1.034, 20.355], [3.087, 2.903, 22.738], [8.339, 6.402, 22.728], [10.815, 7.854, 18.795], [6.328, 2.843, 19.386], [3.13, 8.151, 24.695], [4.501, 8.148, 23.224], [4.277, 6.398, 19.152], [5.364, 8.142, 19.21], [5.942, 4.648, 24.746], [8.381, 8.15, 24.683], [7.704, 7.813, 15.369], [2.891, 9.873, 20.629], [2.859, 2.914, 20.504], [0.687, 8.147, 24.744], [5.613, 2.898, 22.934], [6.866, 6.777, 19.672], [7.089, 9.897, 24.316], [9.752, 8.148, 23.213], [9.491, 4.705, 21.174], [4.275, 1.249, 20.979], [4.887, 3.32, 16.231], [5.613, 6.397, 22.932], [4.5, 4.648, 23.225], [3.087, 9.904, 22.739], [1.706, 4.56, 20.954], [10.617, 7.898, 14.678], [6.228, 5.268, 17.553], [8.311, 6.294, 20.747], [6.35, 3.448, 13.409], [3.808, 7.639, 12.164], [7.088, 4.709, 20.888], [9.236, 8.614, 15.715], [2.198, 0.458, 12.008], [3.31, 7.22, 14.051], [6.752, 9.492, 19.772], [0.85, 1.2, 14.42], [10.309, 9.692, 19.415], [8.231, 1.157, 16.952], [6.529, 5.232, 12.714], [1.107, 2.894, 14.213], [7.557, 2.854, 16.214], [2.074, 2.91, 15.847], [6.402, 4.356, 16.009], [10.071, 3.77, 14.602], [1.279, 8.001, 17.099], [8.171, 5.308, 16.084], [1.789, 7.912, 15.365], [2.994, 5.674, 15.978], [5.963, 7.946, 17.332], [9.411, 3.869, 16.268], [5.482, 5.578, 14.763], [3.788, 3.687, 18.787], [1.935, 0.743, 15.964], [9.012, 7.936, 17.44], [1.222, 0.418, 17.518], [7.414, 6.979, 16.97], [1.436, 3.002, 18.89], [3.378, 4.638, 13.499], [10.785, 4.618, 17.242], [8.803, -0.136, 15.818], [5.28, 1.537, 16.139]]}, "run_times": ["melt and quench of 2 cells with the learned potential PET-MAD, 64 runs (180 atoms): 2,387 to 5,662 s each on 4 vCPUs (AMD EPYC, Intel Xeon).", "r²SCAN relaxation, 128 runs (180 atoms): 97 to 650 s each on 16 vCPUs (AMD EPYC, Intel Xeon).", "HSE06 single point, 4 runs (180 atoms): 464 to 600 s each on 16 vCPUs (AMD EPYC)."]}